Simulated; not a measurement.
{"material": "amorphous Si₅₆H₂₉N₁₅ at 2.368 g/cm³", "nominal_atomic_percent": {"H": 29.0, "N": 15.0, "Si": 56.0}, "how_its_cells_were_made": "Learned potentials (NEPs) cooled 6 melts of about 126 atoms (starting temperature 2600 to 3100 K) at 5.6 to 25 K/ps, at the stated density. Of several coolings of each, the amorphous one of lowest energy was annealed by the learned potential PET-MAD. The amorphous ones were 6 from NEP89. VASP, in r²SCAN+rVV10 without spin, then relaxed each glass's atoms at 0 K. Springs hindered gas molecules from forming while it was hot. The density is an input. So fast a quench leaves far more dangling bonds than a real film has, and the composition may really crystallise or unmix.", "cell": "Number 1 of 6. One cell's values scatter about the glass's.", "atoms_in_the_cell": {"H": 37, "N": 19, "Si": 71}, "structure": {"method": "A learned potential's quench, last relaxed in r²SCAN+rVV10 by our DFT code.", "cubic_cell_side_angstrom": 11.723, "positions_angstrom": {"H": [[2.33, 4.92, 1.59], [8.09, 9.18, 4.56], [0.63, 1.51, 3.98], [0.49, 5.93, 0.62], [4.03, 10.17, 2.02], [5.14, 9.51, 11.66], [0.86, 4.5, 10.67], [5.9, 5.59, 6.44], [5.48, 7.29, 0.94], [0.38, 6.33, 9.52], [2.12, 0.79, 1.98], [4.22, 6.19, 7.64], [2.12, 2.96, 0.57], [2.39, 5.53, 5.13], [3.55, 9.82, 4.22], [9.21, 6.43, 7.7], [3.12, 10.31, 0.05], [1.29, 11.38, 8.7], [9.91, 2.04, 5.32], [8.63, 7.42, 5.89], [2.24, 6.73, 2.41], [11.06, 7.36, 7.62], [2.82, 6.77, 9.47], [1.5, 7.73, 11.01], [0.28, 2.97, 1.44], [4.3, 7.59, 5.35], [9.25, 8.53, 2.69], [2.67, 2.13, 10.03], [3.96, 7.95, 3.0], [8.05, 10.78, 9.22], [4.73, 8.53, 8.57], [2.71, 11.07, 6.01], [4.3, 7.63, 10.61], [2.01, 5.58, 11.01], [3.35, 0.75, 0.49], [4.39, 9.44, 6.36], [6.71, 7.8, 6.47]], "N": [[10.68, 8.69, 4.89], [8.78, 9.52, 7.01], [11.54, 5.99, 5.37], [1.5, 9.17, 1.92], [11.61, 0.66, 6.78], [8.91, 0.53, 7.23], [0.72, 9.67, 6.82], [1.03, 10.69, 4.16], [9.79, 11.19, 4.87], [1.8, 7.05, 7.14], [11.12, 4.66, 7.94], [2.34, 4.5, 8.12], [0.59, 3.6, 10.25], [10.6, 10.66, 8.81], [0.46, 3.28, 5.8], [11.42, 7.03, 2.76], [10.69, 10.71, 2.1], [1.33, 0.24, 1.66], [1.5, 8.0, 4.57]], "Si": [[11.0, 4.54, 6.1], [9.61, 11.62, 3.17], [0.19, 11.02, 7.77], [11.2, 3.68, 2.49], [9.41, 7.66, 10.13], [1.6, 2.37, 11.04], [4.59, 7.02, 4.0], [4.12, 7.37, 0.34], [2.83, 6.13, 8.14], [6.45, 9.65, 4.13], [7.13, 8.12, 9.52], [0.66, 10.65, 2.48], [0.93, 2.03, 6.93], [8.46, 6.49, 4.74], [10.21, 11.0, 0.38], [3.02, 5.31, 0.35], [9.47, 2.13, 2.56], [3.02, 3.03, 3.15], [7.35, 11.16, 2.64], [5.23, 4.32, 5.98], [5.89, 10.56, 6.17], [10.83, 6.38, 8.71], [7.64, 2.62, 11.46], [5.79, 1.11, 2.4], [3.86, 9.48, 7.81], [11.06, 5.83, 1.54], [4.06, 1.13, 3.94], [7.97, 10.12, 0.71], [3.8, 3.59, 7.7], [9.61, 3.67, 8.68], [10.62, 7.05, 4.29], [1.43, 6.57, 5.54], [3.73, 11.53, 8.89], [4.7, 1.37, 0.36], [2.21, 10.79, 10.51], [8.01, 4.99, 11.09], [6.57, 4.72, 2.92], [2.73, 11.03, 4.52], [6.77, 2.1, 9.4], [10.07, 0.74, 5.97], [0.85, 3.74, 8.51], [6.79, 7.08, 3.33], [0.73, 0.38, 0.02], [1.26, 7.72, 2.86], [9.33, 9.6, 5.38], [7.15, 8.94, 7.33], [4.46, 3.62, 11.48], [8.23, 2.06, 7.62], [7.33, 2.61, 3.39], [5.3, 3.91, 9.36], [10.7, 9.6, 10.24], [10.29, 3.62, 10.91], [6.36, 4.29, 0.74], [3.23, 1.42, 7.27], [0.54, 9.35, 5.13], [9.2, 6.59, 0.44], [5.14, 0.99, 5.99], [6.7, 5.8, 9.36], [1.7, 8.63, 7.78], [6.96, 2.69, 5.74], [5.57, 0.29, 10.16], [6.34, 9.92, 10.87], [8.15, 8.12, 1.77], [4.45, 4.7, 3.83], [8.24, 5.27, 7.73], [0.94, 2.97, 4.13], [9.59, 1.61, 0.24], [1.13, 8.79, 10.04], [3.1, 9.28, 1.27], [9.04, 10.82, 8.13], [8.69, 4.41, 5.61]]}}, "density": {"method": "It's an input.", "g_per_cm3": 2.37}, "pressure": {"method": "The static pressure at that density, in r²SCAN+rVV10 by our DFT code.", "known_error": "It was within 1.5 GPa of VASP's in 19 films. It depends on the quench, and isn't a prediction of a deposited film's stress.", "gpa": 5.6}, "thermal_conductivity": {"method": "Calculated by the harmonic theory of Allen and Feldman, in r²SCAN+rVV10 without spin, by our plane-wave PAW DFT code. That relaxed the cell's atoms again at its volume, to 0.003 eV/Å, and found its force constants by perturbation theory, at 500 eV and the k-point (¼, ¼, ¼). They were interpolated to 4×4×4 wavevectors, with the long-ranged forces of the Born charges. A mode's diffusivity sums its couplings to the others by the heat flux, and we gave that sum's delta function a Gaussian's standard deviation of 1.3 meV, which is four spacings of the lower half of the modes. The modes have Bose–Einstein statistics, and the structure is frozen at every temperature. Anharmonicity, the long free paths of sound waves, any electrons' heat and a film's interfaces are left out.", "known_error": "It failed its check, and can read far too low. For 17 films of silicon nitride, silicon and carbon at room temperature, it gave a median 0.7 of the measured value, and 0.4 to 1.0 for eight in ten. It told them apart no better than one constant does. Hydrogenated silicon came out at a third of the measured value, and a bulk diamond-like carbon at under a tenth. Three carbon films read 0.8 to 1.5 at room temperature, and 0.4 to 0.9 at 100 K.", "cautions": ["Some of these results are doubtful; see the notes after them."], "at_300_k_w_per_m_k": 0.644, "along_x_y_and_z_at_300_k_w_per_m_k": [0.599, 0.727, 0.606], "by_temperature_w_per_m_k": {"100 K": 0.364, "150 K": 0.484, "200 K": 0.56, "250 K": 0.61, "300 K": 0.644, "400 K": 0.685, "500 K": 0.708, "600 K": 0.722}, "notes_on_the_results": {"cautions": ["In this cell, halving or doubling the Gaussian changes the value at 100 K by 12%."]}}, "dielectric_response": {"method": "Perturbation theory in r²SCAN+rVV10 by our DFT code, on a shifted 2×2×2 mesh, with the ions' part from the harmonic modes at Γ. One soft mode can dominate that part in a cell.", "known_error": "These weren't checked against measurements, and defect levels in a quenched cell's gap can inflate them. In 16 cells the electronic constant was a median 7% above that of a method in VASP, and the static one 11%.", "electronic_dielectric_constant": 11.8, "static_dielectric_constant": 16.9, "mean_born_charges_e": {"H": -0.6, "N": -3.08, "Si": 1.14}}, "run_times": ["r²SCAN+rVV10 relaxation, perturbation theory with a field and Allen–Feldman sums in our DFT code (127 atoms): 1,712 s on 16 vCPUs (AMD EPYC)."]}